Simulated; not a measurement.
{"material": "amorphous SiO₂/largely crystalline HfO₂ with an oxide layer of 75% W and 25% Y", "family": "dipole layers between amorphous silica and largely crystalline hafnia", "design": {"dopant": "Y", "codopant": "W", "share": 75}, "added_cations_1e14_per_cm2": {"W": 5.44, "Y": 1.81}, "method": "Learned potentials made this structure. NEP89 quenched the two films, and PET-MAD relaxed them, and then, with every mass set to 25 u, melted the middle of the stack at 5000 K, held it at 3200 K for 4.5 ps, cooled it to 1400 K in 9 ps and then to 100 K, and relaxed it. r²SCAN at 500 eV (PAW, Γ point, dipole correction) then relaxed it for up to 12 steps, towards 0.12 eV/Å. Atoms tagged 0 stayed where the potentials put them, and those tagged 2 moved as one body. The undoped stacks' and crystalline oxides' values were calculated beforehand in the DFT code, with the same PAW files. A threshold shift is the vacuum step of a blank, which is the same stack with a layer of HfO₂, less this stack's.", "check_against_measurements": "This method missed its check: for six elements, differences between mean shifts were 0.32 V off, where 0.25 was allowed and predicting no change gives 0.44. That supports a large change's direction, and not its size. The other quantities are unchecked. No measured shift was compared for W. Measured with Y alone, in other stacks: −0.14 V for 0.1 nm of its oxide, and −0.22 V for 0.7 nm (Zheng et al., IEEE Transactions on Electron Devices, 2022).", "limits": "There is no silicon channel, gate metal or fixed charge, and the layer was put at the interface by hand. The potentials have no explicit long-range electrostatics. PET-MAD's energies favour large dipoles more than r²SCAN's do, so it probably exaggerates differences between layers. The slab's free faces can set its gap. The melt's height is fixed by an assumed volume for each oxide, which the added thickness mostly repeats.", "note": "This is one small glass. Its step scatters from glass to glass by 0.6 to 1.2 V, depending on the layer, so only the mean of many is a prediction. A state's shares are as the DFT code divides it among the atoms, and another division would give other shares.", "zero_of_the_shifts": "The blank only adds HfO₂ to HfO₂, which should shift nothing, yet its vacuum step lies 0.26 ± 0.05 V from that of the stack with no layer, for an unknown cause. So the zero of these shifts is unsure by about that much, and those from the blank were mostly more negative than the measured ones. This layer's mean shift is negative from the blank and positive from the stack with no layer, so the calculation doesn't show which way it moves a threshold.", "threshold_shift_of_all_cells_V": {"mean": -0.235, "standard_error": 0.076, "cells": 127, "mean_from_the_stack_with_no_layer": 0.027}, "r2SCAN": {"vacuum_step_hafnia_less_silica_eV": -1.57, "slab_gap_eV": 3.302, "highest_filled_state_shares": {"O": 0.95, "Si": 0.0, "Hf": 0.04, "W": 0.0, "Y": 0.0}, "lowest_empty_state_shares": {"O": 0.38, "Si": 0.01, "Hf": 0.04, "W": 0.56, "Y": 0.01}, "threshold_shift_V": -0.11, "largest_force_left_eV_per_angstrom": 0.204, "dopants": {"W": {"effective_coordination_number": 4.36, "oxygen_bond_angstrom": 1.822, "share_of_its_oxygens_on_Si": 0.15, "share_of_its_oxygens_on_Hf": 0.63}, "Y": {"effective_coordination_number": 5.84, "oxygen_bond_angstrom": 2.281, "share_of_its_oxygens_on_Si": 0.09, "share_of_its_oxygens_on_Hf": 0.45}}, "Si_O_Si_bridges": 45, "oxygens_on_one_Si": 6, "O_O_bonds": 0}, "structure_from_the_learned_potentials": {"cell_angstrom": [10.5, 10.5, 31.0], "elements": "O O Si O O Si O Si Si O O O Si O O O O O O O O O O Si O O O O O Si Si O Si Si O O O O Si O O O O Si Si O Si Si Si O O Si Si O Si O O O Si O O O Si O Si O O Si O O O Si O O Hf O O O Hf O Hf O O O O O O Hf O O Hf O O O O O Hf O Hf O Hf O Hf O Hf Hf O Hf Hf Hf O Hf O O Hf O O Hf O Hf O Hf O O O O O O O O Hf Hf O Hf O O O O Hf O Hf O O O O O O O O O O O O O O W W W O O W O O O O Y O O Y W W O O", "tags": "10111001000001111011110001100110010111100010001010000010110100100001101012122121121112211211112112221122221222212121212211221221111211122221121211111111111111111111111111111", "positions_angstrom": [[6.694, 7.391, 11.46], [4.267, 9.809, 9.025], [1.863, 0.135, 11.628], [0.397, 0.748, 11.967], [0.659, 0.61, 14.562], [1.011, 0.326, 6.978], [6.202, 9.382, 7.105], [7.576, 10.468, 12.299], [4.406, 6.244, 7.447], [1.91, 1.123, 5.876], [3.037, 5.492, 7.837], [6.726, 3.792, 5.417], [10.164, 8.204, 6.865], [1.144, 6.493, 10.179], [4.786, 9.343, 20.428], [2.638, 10.373, 13.01], [8.549, 3.531, 11.601], [7.624, 4.59, 7.835], [6.158, 9.202, 17.428], [6.366, 9.52, 12.962], [10.058, 2.761, 13.546], [2.71, 1.035, 10.521], [8.337, 10.475, 8.095], [10.288, 6.881, 9.407], [7.386, 8.302, 9.144], [1.932, 4.052, 9.619], [8.344, 9.461, 11.288], [5.408, 3.419, 7.699], [9.9, 5.67, 8.401], [2.3, 0.532, 14.452], [6.101, 7.86, 12.89], [10.489, 1.35, 7.683], [3.357, 1.663, 6.403], [1.664, 5.106, 10.836], [8.288, 2.269, 6.764], [0.522, 4.517, 11.843], [2.999, 5.479, 11.7], [9.804, 7.829, 14.172], [7.906, 8.05, 10.625], [9.252, 4.658, 5.913], [2.946, 2.609, 7.684], [0.332, 9.541, 6.252], [1.984, 9.299, 10.663], [2.288, 4.052, 8.012], [7.985, 3.82, 6.445], [8.599, 2.178, 9.399], [7.66, 2.615, 10.644], [4.647, 9.438, 7.484], [2.779, 10.214, 9.531], [0.233, 6.815, 6.23], [1.908, 10.267, 8.202], [6.268, 4.406, 8.688], [8.918, 1.454, 8.002], [4.84, 5.424, 6.081], [9.675, 4.055, 12.621], [10.433, 8.205, 8.479], [2.261, 6.422, 14.095], [6.485, 3.617, 10.084], [7.622, 9.087, 7.759], [9.162, 7.051, 10.555], [4.16, 0.255, 6.631], [5.475, 5.844, 8.655], [10.162, 1.15, 13.382], [4.175, 7.852, 7.237], [10.364, 5.351, 6.868], [8.543, 8.26, 6.706], [1.026, 4.237, 7.011], [3.494, 6.024, 13.156], [4.206, 4.662, 13.871], [4.233, 2.712, 5.487], [7.085, 1.301, 11.461], [5.255, 3.833, 6.102], [7.597, 4.443, 17.08], [6.77, 0.833, 25.523], [1.616, 2.656, 21.388], [6.773, 4.332, 25.532], [1.518, 0.831, 25.523], [6.391, 7.446, 19.263], [2.814, 9.573, 25.154], [9.28, 6.468, 18.791], [8.324, 8.276, 18.255], [9.54, 2.58, 23.764], [3.196, 1.399, 21.437], [3.687, 7.509, 18.188], [4.386, 3.266, 19.349], [9.211, 7.832, 25.575], [6.818, 6.079, 23.571], [1.337, 6.07, 15.852], [5.519, 4.358, 21.981], [6.815, 9.582, 23.566], [9.891, 5.776, 20.688], [4.187, 6.171, 20.573], [5.949, 7.863, 22.02], [8.18, 5.927, 21.419], [6.819, 2.589, 23.569], [8.226, 7.396, 16.389], [5.081, 2.618, 21.128], [1.566, 6.077, 23.571], [2.817, 2.576, 25.157], [6.77, 7.834, 25.524], [6.733, 9.69, 21.52], [5.492, 0.721, 21.973], [8.066, 9.579, 25.149], [4.286, 9.575, 23.764], [0.152, 0.83, 24.049], [8.067, 2.578, 25.153], [8.397, 0.418, 21.777], [8.067, 6.079, 25.156], [2.815, 6.074, 25.158], [0.152, 7.829, 24.05], [3.96, 7.826, 25.581], [2.794, 3.716, 18.074], [3.965, 4.325, 25.583], [9.888, 5.521, 15.823], [5.401, 7.827, 24.053], [10.241, 7.894, 21.751], [4.289, 6.077, 23.77], [10.029, 9.662, 20.861], [1.518, 7.826, 25.526], [0.155, 4.33, 24.054], [1.475, 6.221, 20.476], [3.14, 9.836, 21.633], [9.211, 0.827, 25.574], [9.538, 9.581, 23.758], [3.366, 2.299, 16.806], [3.959, 0.821, 25.576], [1.569, 2.586, 23.57], [2.827, 4.276, 21.923], [10.473, 4.045, 21.877], [1.661, 2.881, 19.44], [6.299, 6.063, 21.15], [5.406, 4.329, 24.057], [9.341, 3.968, 19.674], [8.833, 2.336, 21.212], [0.297, 1.091, 21.836], [4.291, 2.579, 23.77], [1.565, 9.577, 23.567], [9.214, 4.328, 25.577], [5.4, 0.827, 24.051], [8.067, 9.102, 20.132], [9.57, 4.613, 17.787], [1.522, 4.329, 25.531], [10.15, 9.142, 18.831], [9.539, 6.079, 23.767], [2.641, 4.489, 15.98], [9.533, 2.55, 17.156], [7.001, 2.449, 20.62], [7.023, 7.151, 14.033], [1.684, 9.616, 20.397], [0.921, 0.56, 17.388], [2.75, 2.172, 14.202], [1.075, 4.939, 17.745], [1.31, 7.76, 16.64], [3.184, 10.376, 15.577], [6.47, 4.84, 19.467], [2.792, 6.12, 21.642], [3.834, 3.313, 15.106], [6.165, 3.865, 18.004], [6.29, 2.081, 17.847], [3.904, 10.115, 18.255], [9.749, 0.906, 17.805], [3.014, 7.85, 22.221], [5.352, 2.397, 15.16], [4.803, 4.487, 17.016], [4.602, 7.244, 13.034], [4.958, 0.634, 16.662], [8.672, 0.482, 13.401], [8.558, 10.244, 17.155], [1.841, 9.161, 18.074], [4.983, 8.574, 18.688], [8.697, 6.69, 14.758], [8.997, 5.258, 13.478], [9.525, 1.2, 19.587]]}, "structure_after_r2SCAN": {"cell_angstrom": [10.5, 10.5, 31.0], "elements": "O O Si O O Si O Si Si O O O Si O O O O O O O O O O Si O O O O O Si Si O Si Si O O O O Si O O O O Si Si O Si Si Si O O Si Si O Si O O O Si O O O Si O Si O O Si O O O Si O O Hf O O O Hf O Hf O O O O O O Hf O O Hf O O O O O Hf O Hf O Hf O Hf O Hf Hf O Hf Hf Hf O Hf O O Hf O O Hf O Hf O Hf O O O O O O O O Hf Hf O Hf O O O O Hf O Hf O O O O O O O O O O O O O O W W W O O W O O O O Y O O Y W W O O", "tags": "10111001000001111011110001100110010111100010001010000010110100100001101012122121121112211211112112221122221222212121212211221221111211122221121211111111111111111111111111111", "positions_angstrom": [[6.848, 7.483, 11.54], [4.267, 9.809, 9.025], [1.998, 0.26, 11.642], [0.539, 0.876, 11.981], [0.835, 0.774, 14.566], [1.011, 0.326, 6.978], [6.202, 9.382, 7.105], [7.73, 10.569, 12.303], [4.406, 6.244, 7.447], [1.91, 1.123, 5.876], [3.037, 5.492, 7.837], [6.726, 3.792, 5.417], [10.164, 8.204, 6.865], [1.174, 6.536, 10.121], [5.35, 10.013, 20.264], [2.83, 10.599, 13.013], [8.679, 3.687, 11.546], [7.624, 4.59, 7.835], [6.677, 9.828, 17.237], [6.546, 9.636, 13.014], [10.116, 2.866, 13.543], [2.784, 1.109, 10.459], [8.337, 10.475, 8.095], [10.288, 6.881, 9.407], [7.386, 8.302, 9.144], [1.94, 4.069, 9.623], [8.414, 9.588, 11.207], [5.408, 3.419, 7.699], [9.9, 5.67, 8.401], [2.48, 0.787, 14.44], [6.25, 7.989, 12.944], [10.489, 1.35, 7.683], [3.357, 1.663, 6.403], [1.727, 5.182, 10.801], [8.288, 2.269, 6.764], [0.645, 4.637, 11.899], [3.114, 5.654, 11.525], [9.717, 8.054, 13.696], [7.981, 8.14, 10.618], [9.252, 4.658, 5.913], [2.946, 2.609, 7.684], [0.332, 9.541, 6.252], [2.06, 9.382, 10.731], [2.288, 4.052, 8.012], [7.985, 3.82, 6.445], [8.599, 2.178, 9.399], [7.748, 2.718, 10.666], [4.647, 9.438, 7.484], [2.795, 10.248, 9.526], [0.233, 6.815, 6.23], [1.908, 10.267, 8.202], [6.268, 4.406, 8.688], [8.918, 1.454, 8.002], [4.84, 5.424, 6.081], [9.765, 4.184, 12.64], [10.433, 8.205, 8.479], [2.396, 6.704, 13.862], [6.528, 3.662, 10.1], [7.622, 9.087, 7.759], [9.204, 7.102, 10.568], [4.16, 0.255, 6.631], [5.475, 5.844, 8.655], [10.301, 1.265, 13.389], [4.175, 7.852, 7.237], [10.364, 5.351, 6.868], [8.543, 8.26, 6.706], [1.026, 4.237, 7.011], [3.621, 6.254, 12.949], [4.353, 4.894, 13.596], [4.233, 2.712, 5.487], [7.215, 1.434, 11.55], [5.255, 3.833, 6.102], [8.062, 5.136, 16.858], [7.448, 1.573, 25.302], [2.147, 3.374, 21.173], [7.451, 5.072, 25.312], [2.197, 1.571, 25.303], [6.983, 8.121, 19.057], [3.492, 10.313, 24.934], [9.786, 7.134, 18.714], [8.861, 8.952, 18.015], [10.218, 3.321, 23.543], [3.76, 2.109, 21.256], [4.224, 8.171, 17.992], [4.906, 3.931, 19.16], [9.889, 8.573, 25.355], [7.496, 6.819, 23.35], [1.751, 6.573, 15.753], [6.148, 5.079, 21.769], [7.493, 10.323, 23.345], [10.485, 6.612, 20.623], [4.844, 6.928, 20.382], [6.674, 8.567, 21.796], [8.763, 6.176, 21.263], [7.497, 3.329, 23.348], [8.68, 7.939, 16.221], [5.545, 3.347, 20.972], [2.245, 6.817, 23.35], [3.495, 3.317, 24.936], [7.449, 8.574, 25.304], [7.322, 10.429, 21.292], [6.092, 1.46, 21.767], [8.744, 10.319, 24.929], [4.965, 10.315, 23.543], [0.831, 1.571, 23.829], [8.745, 3.319, 24.933], [8.986, 1.142, 21.571], [8.745, 6.82, 24.936], [3.493, 6.815, 24.938], [0.83, 8.57, 23.83], [4.638, 8.567, 25.361], [3.298, 4.298, 17.884], [4.643, 5.065, 25.362], [10.329, 6.065, 15.692], [6.079, 8.567, 23.833], [10.734, 8.564, 21.462], [4.967, 6.817, 23.55], [10.598, 10.424, 20.577], [2.196, 8.567, 25.306], [0.834, 5.07, 23.833], [2.121, 6.909, 20.263], [3.667, 10.537, 21.419], [9.889, 1.567, 25.354], [10.216, 10.321, 23.537], [3.879, 2.807, 16.648], [4.637, 1.562, 25.356], [2.247, 3.327, 23.349], [3.529, 4.947, 21.648], [11.235, 4.901, 21.693], [2.198, 3.432, 19.222], [6.955, 6.74, 20.906], [6.084, 5.069, 23.837], [9.932, 4.522, 19.537], [9.247, 3.089, 20.977], [0.906, 1.796, 21.626], [4.969, 3.32, 23.549], [2.243, 10.318, 23.347], [9.892, 5.068, 25.356], [6.078, 1.567, 23.831], [8.634, 9.838, 19.882], [10.022, 5.25, 17.716], [2.2, 5.07, 25.311], [10.715, 9.849, 18.563], [10.217, 6.82, 23.546], [3.027, 4.905, 15.8], [9.96, 3.214, 17.013], [7.462, 3.108, 20.332], [7.075, 7.245, 14.147], [2.231, 10.32, 20.171], [1.437, 1.314, 17.216], [2.811, 2.437, 14.131], [1.547, 5.533, 17.629], [1.776, 8.33, 16.409], [3.42, 10.766, 15.604], [6.997, 5.515, 19.24], [3.435, 6.812, 21.425], [4.017, 3.582, 14.862], [6.626, 4.53, 17.79], [6.721, 2.739, 17.525], [4.47, 10.758, 18.095], [10.242, 1.561, 17.607], [3.618, 8.556, 22.017], [5.567, 2.724, 14.76], [5.238, 5.195, 16.91], [4.716, 7.472, 12.945], [5.507, 1.187, 16.46], [8.845, 0.534, 13.406], [9.062, 10.882, 16.932], [2.412, 9.857, 17.688], [5.522, 9.21, 18.536], [8.884, 6.955, 14.667], [9.105, 5.364, 13.547], [10.015, 1.829, 19.393]]}, "run_times": ["melt and quench of 2 cells with the learned potential PET-MAD, 64 runs (173 atoms): 2,105 to 6,368 s each on 4 vCPUs (AMD EPYC, Intel Xeon).", "r²SCAN relaxation, 128 runs (173 atoms): 142 to 796 s each on 16 vCPUs (AMD EPYC, Intel Xeon).", "HSE06 single point, 4 runs (173 atoms): 520 to 941 s each on 16 vCPUs (AMD EPYC, Intel Xeon)."]}